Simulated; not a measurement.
{"formula": "Ba3SrO4", "space_group": "Pm-3m", "property": "phonon spectrum", "method": {"name": "harmonic phonons by finite displacements in r²SCAN", "program": "Our DFT code for the forces and phonopy 4.13 for the interpolation, with our own scripts for the force constants and sums", "known_error": "In our tests of r²SCAN, 11 of 136 crystals with a measured structure had an imaginary mode, and in 7 crystals whose lowest mode was at 20i to 73i cm⁻¹, VASP's lay within 9 cm⁻¹ of it."}, "notes": ["The force constants are from frozen waves at 10 distinct wavevectors, on a superlattice that is at least 21 Å across.", "The LO–TO splitting is from Born charges and ε∞ found by perturbation theory in our DFT code with r²SCAN.", "The optical frequencies at Γ are without the shift of the longitudinal modes.", "The zone's boundary is listed only where a wave doubles the cell.", "The dispersion's lines are in the reciprocal axes of the conventional cell, and run from Γ up to the wave that doubles the primitive cell. A point with * is interpolated, which is least sure for the lowest branches, and can make a real mode imaginary. At ζ = 0 the longitudinal modes have their shift for that direction.", "A negative frequency is an imaginary one.", "The remaining notes are on the crystal's structure and ground state.", "The gap in r²SCAN is typically 20 to 30% too narrow, by our tests."], "caution": "Some of these results are doubtful; see the notes after them.", "values": {"has_imaginary_modes": true, "most_imaginary_frequency_cm-1": -78, "most_imaginary_at": "Γ", "highest_frequency_cm-1": 423, "optical_frequencies_at_gamma_cm-1": [-78, -78, -78, 82, 82, 82, 89, 89, 89, 147, 147, 147, 152, 152, 152, 193, 193, 193, 234, 234, 234], "highest_longitudinal_frequency_at_gamma_cm-1": 423, "frequencies_at_zone_boundary_cm-1": {"X": [-46, -46, 61, 61, 70, 70, 103, 105, 107, 118, 118, 119, 145, 145, 168, 168, 209, 209, 222, 226, 226, 303, 337, 386], "M": [27, 67, 67, 67, 68, 92, 95, 96, 96, 134, 141, 145, 145, 155, 186, 218, 218, 242, 242, 247, 297, 383, 383, 384], "R": [67, 67, 67, 68, 68, 68, 68, 68, 113, 113, 167, 176, 176, 176, 247, 247, 247, 257, 257, 257, 332, 413, 413, 413]}, "dispersion_cm-1": {"(ζ, 0, 0)": {"ζ = 0": [-78, -78, 0, 0, 0, 46, 82, 82, 82, 89, 89, 90, 147, 147, 151, 152, 152, 193, 193, 193, 216, 234, 234, 423], "ζ = 1/8*": [-74, -74, 19, 19, 37, 76, 83, 83, 87, 92, 92, 103, 148, 148, 154, 154, 158, 195, 195, 215, 233, 234, 234, 420], "ζ = 1/4": [-63, -63, 38, 38, 69, 80, 80, 94, 95, 102, 102, 123, 147, 147, 159, 159, 183, 200, 200, 231, 231, 259, 274, 411], "ζ = 3/8*": [-51, -51, 53, 53, 75, 75, 94, 101, 102, 114, 114, 124, 146, 146, 165, 165, 206, 206, 212, 228, 228, 292, 316, 397], "ζ = 1/2": [-46, -46, 61, 61, 70, 70, 103, 105, 107, 118, 118, 119, 145, 145, 168, 168, 209, 209, 222, 226, 226, 303, 337, 386]}, "(ζ, ζ, 0)": {"ζ = 0": [-78, -78, 0, 0, 0, 46, 82, 82, 82, 89, 89, 90, 147, 147, 151, 152, 152, 193, 193, 193, 216, 234, 234, 423], "ζ = 1/8*": [-69, -66, 28, 29, 50, 81, 84, 85, 92, 93, 94, 111, 148, 149, 156, 163, 170, 197, 208, 217, 233, 237, 252, 418], "ζ = 1/4": [-45, -19, 53, 55, 82, 85, 90, 90, 95, 103, 120, 130, 148, 148, 169, 206, 207, 207, 227, 228, 248, 301, 311, 413], "ζ = 3/8*": [-5, 51, 68, 73, 75, 78, 89, 94, 106, 124, 135, 141, 146, 151, 181, 215, 222, 234, 234, 241, 282, 352, 364, 404], "ζ = 1/2": [27, 67, 67, 67, 68, 92, 95, 96, 96, 134, 141, 145, 145, 155, 186, 218, 218, 242, 242, 247, 297, 383, 383, 384]}, "(ζ, ζ, ζ)": {"ζ = 0": [-78, -78, 0, 0, 0, 46, 82, 82, 82, 89, 89, 90, 147, 147, 151, 152, 152, 193, 193, 193, 216, 234, 234, 423], "ζ = 1/8*": [-60, -60, 35, 35, 62, 82, 88, 88, 89, 97, 97, 118, 149, 149, 170, 171, 171, 204, 219, 219, 228, 258, 258, 417], "ζ = 1/4": [27, 27, 61, 61, 78, 91, 91, 93, 100, 100, 119, 142, 157, 157, 208, 208, 218, 228, 238, 238, 273, 336, 336, 417], "ζ = 3/8*": [60, 60, 68, 68, 72, 78, 79, 79, 106, 106, 156, 163, 170, 170, 237, 237, 240, 248, 251, 251, 318, 394, 394, 415], "ζ = 1/2": [67, 67, 67, 68, 68, 68, 68, 68, 113, 113, 167, 176, 176, 176, 247, 247, 247, 257, 257, 257, 332, 413, 413, 413]}}, "density_of_states": {"bin_width_cm-1": 25, "percent_of_modes": [1, 3, 12, 16, 9, 9, 7, 3, 8, 12, 2, 2, 2, 2, 2, 2, 4], "percent_imaginary": 3.6}, "mean_frequency_cm-1": null, "zero_point_energy_meV_per_atom": null, "vibrational_entropy_J_per_K_mol_atoms": null, "isochoric_heat_capacity_J_per_K_mol_atoms": null}, "structure": {"cell": {"a": 5.462}, "sites": [["Ba", "3c", 0, 0.5, 0.5], ["Sr", "1a", 0, 0, 0], ["O", "1b", 0.5, 0.5, 0.5], ["O", "3d", 0.5, 0, 0]], "relaxed_in": "r²SCAN", "starting_structure": "a calculated one from the Materials Project"}, "ground_state": {"method": "r²SCAN", "program": "our DFT code", "energy_above_hull_meV_per_atom": 36, "magnetic_order": "none"}, "notes_on_the_results": {"notes": ["There are imaginary modes at 5 of the 10 wavevectors that were calculated. The lowest calculated mode is 78i cm⁻¹ at Γ. It has 78% of its kinetic energy on O and 21% on Sr. O moves furthest. So the crystal would distort at 0 K, unless zero-point motion prevents it. Heat can make such a structure stable, which harmonic phonons can't show.", "The sums over the modes don't count as values, since they need every mode to be real. With every imaginary mode, which is 3.6% of all, taken as a real one of the same size, the sums over the zone give a mean frequency of 166 cm⁻¹, a zero-point energy of 30.9 meV per atom, and at 298 K an entropy of 36.5 and a heat capacity of 23.3 J/(K·mol of atoms).", "The remaining notes are on the crystal's structure and ground state.", "Another structure of this formula, one from Alexandria in space group Cmmm, lies 13 meV per atom below the crystal."]}, "run_times": {"this_property": ["Our DFT code, r²SCAN single point, 5 runs (8 atoms, 128 k-points): 4 to 17 s each on 4 vCPUs (AMD EPYC), summing to 71 s.", "Our DFT code, r²SCAN single point, 26 runs: from 11 s (16 atoms, 64 k-points) to 46 s (32 atoms, 32 k-points) on 16 vCPUs (AMD EPYC), summing to 10 min.", "Our DFT code, r²SCAN DFPT permittivity and Born charges with their ground state (8 atoms, 5×5×5 k-mesh, further k-points of its own for the field's response): 17 s on 4 vCPUs (AMD EPYC).", "phonopy, phonon spectrum and thermal properties from given force constants (8 atoms): 3 s on 4 vCPUs (Intel Xeon).", "phonopy, phonon density of states from given force constants (8 atoms): 3 s on 4 vCPUs (Intel Xeon).", "phonopy, phonon dispersion from given force constants (8 atoms): 1 s on 4 vCPUs (Intel Xeon).", "Together these used 2.9 vCPU-hours."]}}